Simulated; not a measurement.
{"formula": "BaPbF4", "space_group": "P4/mmm", "property": "refractive index and optical absorption", "method": {"name": "r²SCAN with spin–orbit coupling, by independent particles, with the shift that would give HSE06's gap without the coupling, and without excitons, local fields or phonons", "program": "dft", "known_error": "In our tests it missed 15 measured gaps of compounds of Tl, Pb or Bi by 0.4 eV on average, mostly too low, and eight refractive indices were 4% too high."}, "notes": ["Each transition is smeared by 0.1 eV, which limits how well an onset is placed.", "In our tests on five halides of Tl or Pb, HSE06's gap with the coupling was 0.4 to 1.0 eV narrower than the measured one.", "The remaining notes are on the crystal's structure and ground state.", "Without spin–orbit coupling, the gap in r²SCAN of a halide of Tl or Pb is typically about 10% too narrow.", "With spin–orbit coupling a gap in r²SCAN is usually too narrow, so it needn't be nearer the real one than the gap without."], "values": {"refractive_index_at_long_wavelengths": 1.67, "electronic_permittivity": 2.77, "refractive_index_at_589_nm": 1.69, "refractive_index_at_589_nm_by_polarisation": {"across c": 1.69, "along c": 1.68}, "birefringence_at_long_wavelengths": 0.005, "birefringence_at_589_nm": 0.005, "abbe_number": 43, "onset_of_direct_absorption_at_1_per_μm_eV": 6.08, "onset_above_band_gap_eV": 1.08, "onset_of_direct_absorption_at_10_per_μm_eV": 6.23, "direct_absorption_at_589_nm_per_μm": 0, "efficiency_of_an_ideal_solar_cell_0.5_μm_thick_by_direct_absorption_percent": 0.0}, "structure": {"cell": {"a": 4.283, "c": 6.056}, "sites": [["Ba", "1a", 0, 0, 0], ["Pb", "1d", 0.5, 0.5, 0.5], ["F", "4i", 0, 0.5, 0.2601]], "relaxed_in": "r²SCAN", "starting_structure": "a calculated one, made by putting other elements into a structure from the Materials Project or the Crystallography Open Database and relaxing it with the learned potential PET-OMat"}, "ground_state": {"method": "r²SCAN", "program": "dft", "energy_above_hull_meV_per_atom": 7, "magnetic_order": "none"}, "notes_on_the_results": {"notes": ["Every transition is moved up by 1.04 eV, which without the coupling would make the least direct gap 6.39 eV, as in HSE06. The coupling narrows r²SCAN's least direct gap by 0.32 eV, to 5.04 eV, which the shift makes 6.08 eV. It narrows r²SCAN's band gap by 0.32 eV, and the same change turns the 5.31 eV in HSE06 into 5.00 eV.", "The polarisations' onsets lie close together: their spread, from where one reaches 1 per μm to where all do, is 0.06 eV.", "Up to 13 eV, the mean ε₂, smoothed by 0.1 eV, has peaks of 4.5 at 6.5 eV, 3.9 at 8.1 eV, 3.2 at 9.5 eV and 1.7 at 11.0 eV.", "Without the coupling, by the same functional and shift, absorption would reach 1 per μm at 6.39 eV, which is 1.08 eV above its band gap of 5.31 eV; the spread between polarisations would be 0.29 eV; the index at 589 nm would be 1.67; the Abbe number would be 48.7; a film's efficiency would be 0.0%."]}, "run_times": {"this_property": ["r²SCAN single point, 2 runs (6 atoms): 6 s (96 k-points) and 8 s (360 k-points) on 4 vCPUs (Intel Xeon).", "HSE06 single point with band energies (6 atoms, 75 k-points, bands at 5 k-points): 6 s on 16 vCPUs (AMD EPYC).", "r²SCAN+SOC single point with band energies (6 atoms, 96 k-points, with a search for the band edges over many further k-points): 7 s on 16 vCPUs (Intel Xeon).", "r²SCAN+SOC single point with independent-particle optics (6 atoms, 108 k-points, 23,328-point k-mesh for the optics, 108 bands): 4.5 min on 16 vCPUs (Intel Xeon).", "r²SCAN single point with independent-particle optics (6 atoms, 108 k-points, 23,328-point k-mesh for the optics, 54 bands): 47 s on 16 vCPUs (Intel Xeon).", "r²SCAN single point with independent-particle optics (6 atoms, 150 k-points, 75-point k-mesh for the optics, 54 bands, k·p interpolation between the k-points): 14 s on 4 vCPUs (Intel Xeon).", "Together these used 89 vCPU-minutes."]}}